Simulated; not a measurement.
{"formula": "Bi4AuTe7", "space_group": "P-3m1", "property": "electric field gradients and quadrupole couplings", "method": {"name": "r²SCAN+rVV10", "program": "dft", "known_error": "These runs use's own PAW data, which differ from the ground state's."}, "notes": ["Spin–orbit coupling is left out, which can move the gradients at and beside Bi, Au and Te. In our tests it moved some heavy elements' by next to nothing, and Bi's in Bi₂Se₃ by over half.", "At Au, Te1, Te2, Te3 and Te4, a coarser mesh of k-points may change the gradient by up to a quarter, or by 0.04 × 10²¹ V/m² where it is small."], "values": {"sites": {"Bi1": {"Vzz_1e21_V_per_m2": 1.63, "asymmetry": 0.0, "Vzz_axis": "along c", "isotope": "209Bi", "quadrupole_coupling_size_MHz": 16.6, "highest_NQR_line_MHz": 2.77}, "Bi2": {"Vzz_1e21_V_per_m2": 4.52, "asymmetry": 0.0, "Vzz_axis": "along c", "isotope": "209Bi", "quadrupole_coupling_size_MHz": 46.1, "highest_NQR_line_MHz": 7.69}, "Au": {"Vzz_1e21_V_per_m2": 3.27, "asymmetry": 0.0, "isotope": "197Au", "quadrupole_coupling_size_MHz": 43.3, "highest_NQR_line_MHz": 21.6}, "Te1": {"Vzz_1e21_V_per_m2": 12.0, "asymmetry": 0.0}, "Te2": {"Vzz_1e21_V_per_m2": -1.22, "asymmetry": 0.0}, "Te3": {"Vzz_1e21_V_per_m2": -1.31, "asymmetry": 0.0}, "Te4": {"Vzz_1e21_V_per_m2": -3.87, "asymmetry": 0.0}}}, "structure": {"cell": {"a": 4.348, "c": 23.985}, "sites": [["Bi", "2d", "1/3", "2/3", 0.146], ["Bi", "2d", "1/3", "2/3", 0.414], ["Au", "1a", 0, 0, 0], ["Te", "1b", 0, 0, 0.5], ["Te", "2c", 0, 0, 0.2193], ["Te", "2d", "1/3", "2/3", 0.6586], ["Te", "2d", "1/3", "2/3", 0.9377]], "relaxed_in": "r²SCAN+rVV10", "starting_structure": "a calculated one from the Alexandria database"}, "ground_state": {"method": "r²SCAN+rVV10", "program": "dft", "energy_above_hull_meV_per_atom": 55, "magnetic_order": "none"}, "notes_on_the_results": {"notes": ["The gradients are for atoms at rest. Vzz is the tensor's principal value of largest size. A coupling is the size of eQVzz/h, for the isotope's tabulated quadrupole moment Q (Stone, IAEA, INDC(NDS)-0833, 2021, and for Bi arXiv:2503.19488). A site's number counts its element's sites in the structure's order.", "By Löwdin's projections in the DFT code, Bi1's p orbital along the axis of Vzz holds 0.89 electrons, and the two across it 0.90 each on average; Bi2's p orbital along the axis of Vzz holds 0.86 electrons, and the two across it 0.88 each on average. These counts move charge from anions to cations, so they compare only between sites with like neighbours, and to about 0.03 electron. In our tests an imbalance of under 0.2 electron followed the gradient poorly.", "The gradient at Au is less sure than the known error says. Those of linear gold(I) were 11 to 38% too small, and those of square-planar gold(III) up to 1.9 mm/s off, most of all where the measured one is near zero.", "The remaining notes are on the crystal's structure and ground state.", "The ground state's Fermi level lies about 0.1 eV below a gap of about 0.6 eV, with 1 hole between them for every 12 atoms."]}, "run_times": {"this_property": ["r²SCAN+rVV10 single point with electric field gradients (12 atoms, 576 k-points): 64 s on 4 vCPUs (Intel Xeon).", "r²SCAN+rVV10 single point with electric field gradients on a coarser k-mesh as a check (12 atoms, 288 k-points): 88 s on 4 vCPUs (Intel Xeon).", "r²SCAN+rVV10 single point (12 atoms, 288 k-points): 13 s on 16 vCPUs (AMD EPYC).", "Together these used 14 vCPU-minutes."]}}